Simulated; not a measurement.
{"formula": "PaPt2Al", "space_group": "P6_3/mmc", "property": "plasma frequency and Fermi velocity", "method": {"name": "r²SCAN", "program": "The DFT code and BoltzTraP2 26.3.1", "known_error": "In our tests on 28 metals, its plasma frequencies missed the measured ones by 13% in the median and were mostly too high, most of all in the magnets Fe and FeSn, at 1.7 and 2.6 times the measured."}, "notes": ["BoltzTraP2 interpolated the bands from 1859 irreducible k-points. The sums over the Fermi surface are at 300 K, without spin–orbit coupling. The plasma frequency is Drude's, unscreened. All electrons are taken to have one mean free path λ, which isn't calculated. Correlations that make electrons heavier are left out.", "In reality an actinide's 5f bands are much changed by spin–orbit coupling and by correlation, which are left out, so these figures are only a rough guide wherever those bands reach the Fermi level.", "The remaining notes are on the crystal's structure and ground state.", "Few compounds of Pa have been made, so a missing competing phase is likelier than usual.", "DFT can miss strong correlation in the 5f bands of protactinium, so the real states at the Fermi level may be quite different."], "structure": {"cell": {"a": 4.376, "c": 9.12}, "sites": [["Pa", "2c", "1/3", "2/3", 0.25], ["Pt", "4f", "1/3", "2/3", 0.5837], ["Al", "2a", 0, 0, 0]], "relaxed_in": "r²SCAN", "starting_structure": "a calculated one from the Alexandria database"}, "values": {"plasma_frequency_eV": 3.55, "rms_fermi_velocity_1e5_m_per_s": 3.68, "resistivity_times_mean_free_path_1e-16_ohm_m2": 15.4, "lowest_plasma_frequency_eV": 3.28, "highest_plasma_frequency_eV": 4.03, "resistivity_times_mean_free_path_along_best_axis_1e-16_ohm_m2": 12.9, "resistivity_times_mean_free_path_along_worst_axis_1e-16_ohm_m2": 17.1}, "ground_state": {"method": "r²SCAN", "program": "dft", "energy_above_hull_meV_per_atom": 0, "magnetic_order": "none"}, "notes_on_the_results": {"notes": ["The plasma frequency is 3.28 eV in the ab plane and 4.03 along c, with a root mean square of 3.55. On their own k-mesh, these sums have 0.67 states per eV and atom at the Fermi level.", "The resistivity times λ is 17.1 × 10⁻¹⁶ Ω m² in the ab plane and 12.9 along c, with a harmonic mean of 15.4."]}, "run_times": {"this_property": ["r²SCAN single point with band energies, 8 runs (8 atoms, 405 k-points): from 32 s (bands at 48 k-points) to 1.9 min (bands at 929 k-points) on 4 vCPUs (Intel Xeon), summing to 7.9 min.", "r²SCAN single point with band energies, 2 runs (8 atoms, 405 k-points): 17 s (bands at 728 k-points) and 18 s (bands at 320 k-points) on 16 vCPUs (AMD EPYC).", "BoltzTraP2, band interpolation and Boltzmann transport, 5 runs (8 atoms, 8 bands): from 7 s (135 irreducible k-points) to 28 s (1,859 irreducible k-points) on 4 vCPUs (AMD EPYC), summing to 59 s.", "Together these used 45 vCPU-minutes."]}}